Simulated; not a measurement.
{"material": "amorphous Si₃₈Al₃₂Y₃₀ oxide", "family": "silicate glasses and oxynitrides", "design": {"base": "Si", "second": "Y", "second_percent": 30, "third": "Al", "third_percent": 32, "fourth": null, "fourth_percent": 0, "nitrogen": 0}, "nominal_atomic_percent": {"Al": 11.9, "O": 62.83, "Si": 14.13, "Y": 11.15}, "method": "One cell of this glass, which learned potentials quenched from the melt and DFT then relaxed. One cell's values scatter about the glass's. Springs kept the hot anions from pairing. So fast a quench leaves more disorder than a real glass has, and the composition may really crystallise or unmix. VASP then calculated the cells in r²SCAN+rVV10 at one k-point, without spin. A cell counts as relaxed if no force is over 0.15 eV/Å. A learned potential proposes how the ions follow a strain or a field, and directions in which it slides are pinned. That can leave one cell's modulus a fifth too high. The moduli are Voigt's averages, an upper bound. Neighbours are counted within 1.32 times the cation's usual distance to its three nearest anions, and their means are over the cations. The mean bond length averages each kind of bond's median. The formation energy is from the elements' crystals and molecules, whose runs had their own cutoff and k-meshes, with no correction. The electrons' responses are plain r²SCAN's. The spectrum is of independent electrons on a finer mesh, with the empty bands raised by HSE06's shift. Tauc's line is fitted where α is 30,000 to 200,000 per cm, and no gap is given where it ends well below the cells' lowest transitions. The index is at 633 nm, from ε∞ in a finite field, with that spectrum's dispersion.", "check_against_measurements": {"summary": "Against measurements on dense films and bulk glasses of oxides and oxynitrides, this method's mean error, and its root-mean-square error in a change, were: density 1% low and 5% (45 cases); Young's modulus 18% low and 21% (29 cases); index 1% high and 3% (34 cases); dielectric constant κ 3% low and 37% (76 cases); Tauc gap 13% low and 23% (31 cases, and 1 with no value). Over amorphous materials of all sorts, they were 1% high and 2% for 50 bond lengths, and 1% high and 13% for 53 coordination numbers. No formation energy or thermal conductivity was compared.", "properties": {"density": {"bar": "met", "least_change_taken_as_resolved": "12%"}, "Young's modulus": {"bar": "missed, with an error in a change of 21% (23% among films), against a bar of 11% and 64% for predicting no change", "least_change_taken_as_resolved": "26%"}, "refractive index": {"bar": "missed, with an error in a change of 4.1% among films, against a bar of 3.5% and 19% for predicting no change", "least_change_taken_as_resolved": "7%"}, "dielectric constant κ": {"bar": "missed, with an error in a change of 37% (45% among films), against a bar of 15% and 90% for predicting no change", "least_change_taken_as_resolved": "57%"}, "Tauc gap": {"bar": "missed, with an error in a change of 23%, against a bar of 9% and 39% for predicting no change", "least_change_taken_as_resolved": "26%"}, "mean bond length": {"bar": "missed, with an error in a change of 2.7% among films, against a bar of 2% and 22% for predicting no change", "least_change_taken_as_resolved": "4%"}, "mean coordination number": {"bar": "missed, with an error in a change of 13% (15% among films), against a bar of 10% and 69% for predicting no change", "least_change_taken_as_resolved": "17%"}}}, "atoms_in_the_cell": {"Al": 12, "O": 64, "Si": 14, "Y": 12}, "density_g_per_cm3": 3.56, "youngs_modulus_gpa": 106.21, "mean_coordination": 4.895, "mean_bond_length_angstrom": 1.96, "formation_energy_ev_per_atom": -3.332, "bulk_modulus_gpa": 83.84, "shear_modulus_gpa": 41.203, "failures": [], "structure_from_the_learned_potential": {"cubic_cell_side_angstrom": 10.95, "positions_angstrom": {"Al": [[2.415, 5.116, 7.947], [5.259, 8.684, 1.662], [6.451, 10.845, 5.073], [0.828, 3.889, 5.076], [3.303, 8.095, 4.172], [4.233, 5.864, 2.28], [7.572, 8.475, 6.901], [6.131, 3.318, 9.193], [7.072, 5.454, 1.734], [9.902, 0.916, 2.615], [0.233, 4.959, 10.177], [3.6, 8.054, 7.172]], "O": [[7.86, 10.308, 4.168], [9.917, 10.523, 1.373], [3.531, 4.331, 1.614], [1.938, 0.91, 8.794], [4.588, 8.397, 8.626], [1.846, 7.674, 6.896], [7.513, 3.766, 1.373], [9.621, 2.095, 1.321], [6.545, 5.041, 9.066], [3.079, 9.973, 7.307], [4.882, 10.838, 4.306], [5.467, 8.422, 10.887], [9.212, 9.147, 7.021], [1.675, 2.396, 5.105], [3.278, 5.149, 10.1], [5.0, 1.904, 2.462], [2.741, 3.377, 8.099], [7.432, 10.717, 0.751], [3.809, 6.21, 7.728], [10.677, 6.951, 5.823], [1.689, 9.503, 1.783], [5.523, 10.879, 9.612], [10.107, 4.337, 5.095], [9.14, 0.212, 9.698], [0.532, 3.146, 9.413], [5.082, 3.292, 10.596], [4.399, 7.891, 5.543], [4.016, 7.667, 2.554], [9.089, 8.729, 10.78], [0.303, 0.061, 3.546], [1.064, 4.732, 0.754], [2.689, 2.547, 10.687], [6.604, 8.474, 2.696], [9.532, 4.181, 10.619], [10.592, 6.786, 10.7], [7.083, 8.99, 8.768], [9.303, 1.548, 4.152], [0.895, 5.72, 8.703], [9.862, 4.497, 2.316], [4.749, 10.395, 1.667], [2.034, 6.953, 4.337], [6.415, 4.046, 5.794], [7.327, 2.166, 9.718], [5.51, 5.975, 1.108], [5.608, 2.464, 7.774], [9.279, 8.336, 3.108], [0.93, 9.356, 8.945], [0.846, 10.904, 6.681], [1.675, 5.1, 6.152], [7.627, 7.856, 5.047], [4.412, 5.197, 3.875], [1.345, 4.297, 3.378], [2.445, 9.657, 4.321], [6.701, 1.524, 5.664], [2.792, 0.787, 3.022], [4.247, 2.388, 5.453], [0.201, 6.558, 2.592], [9.063, 1.42, 7.106], [7.196, 6.63, 7.096], [8.742, 6.628, 9.029], [8.616, 4.228, 7.718], [7.369, 5.679, 3.462], [8.093, 6.472, 0.748], [6.558, 9.931, 6.528]], "Si": [[7.825, 8.757, 3.668], [1.668, 10.429, 8.038], [4.425, 0.462, 2.859], [1.996, 2.469, 9.197], [3.588, 3.858, 0.062], [5.642, 9.277, 9.492], [0.49, 5.021, 2.197], [1.73, 10.417, 3.062], [8.997, 7.092, 10.584], [5.634, 2.68, 6.177], [1.32, 6.676, 5.719], [7.82, 5.551, 8.152], [8.854, 10.372, 0.129], [9.104, 3.607, 1.158]], "Y": [[10.843, 8.408, 1.468], [8.527, 3.0, 5.608], [9.436, 6.262, 4.078], [7.327, 0.291, 8.2], [9.912, 10.841, 5.652], [2.801, 0.627, 5.676], [10.814, 7.737, 8.059], [6.02, 1.29, 0.469], [5.949, 6.149, 5.13], [9.478, 2.397, 9.136], [3.362, 3.266, 3.597], [4.912, 6.442, 9.72]]}}, "structure_relaxed_by_dft": {"cubic_cell_side_angstrom": 10.941, "positions_angstrom": {"Al": [[2.416, 5.109, 7.943], [5.249, 8.675, 1.657], [6.447, 10.846, 5.068], [0.822, 3.882, 5.08], [3.309, 8.095, 4.164], [4.221, 5.861, 2.278], [7.57, 8.471, 6.898], [6.131, 3.322, 9.199], [7.056, 5.446, 1.725], [9.904, 0.912, 2.608], [0.233, 4.956, 10.165], [3.607, 8.051, 7.166]], "O": [[7.846, 10.306, 4.151], [9.919, 10.513, 1.368], [3.519, 4.329, 1.622], [1.937, 0.898, 8.802], [4.583, 8.396, 8.621], [1.852, 7.677, 6.886], [7.497, 3.759, 1.349], [9.619, 2.09, 1.316], [6.539, 5.041, 9.063], [3.087, 9.964, 7.3], [4.875, 10.837, 4.308], [5.472, 8.41, 10.881], [9.218, 9.133, 7.013], [1.653, 2.38, 5.115], [3.262, 5.142, 10.082], [5.004, 1.911, 2.464], [2.741, 3.368, 8.093], [7.428, 10.702, 0.748], [3.805, 6.21, 7.719], [10.672, 6.944, 5.811], [1.701, 9.497, 1.772], [5.52, 10.877, 9.611], [10.097, 4.337, 5.096], [9.139, 0.214, 9.685], [0.536, 3.147, 9.406], [5.076, 3.292, 10.596], [4.403, 7.891, 5.536], [4.0, 7.661, 2.539], [9.09, 8.721, 10.762], [0.301, 0.048, 3.542], [1.065, 4.721, 0.749], [2.685, 2.54, 10.687], [6.571, 8.454, 2.717], [9.527, 4.177, 10.6], [10.585, 6.768, 10.7], [7.084, 8.983, 8.758], [9.298, 1.549, 4.145], [0.89, 5.711, 8.689], [9.848, 4.496, 2.303], [4.746, 10.385, 1.67], [2.046, 6.948, 4.33], [6.402, 4.061, 5.802], [7.331, 2.168, 9.713], [5.493, 5.963, 1.102], [5.606, 2.471, 7.781], [9.259, 8.32, 3.085], [0.951, 9.324, 8.956], [0.844, 10.879, 6.691], [1.679, 5.095, 6.146], [7.638, 7.852, 5.048], [4.409, 5.2, 3.874], [1.336, 4.28, 3.381], [2.45, 9.651, 4.316], [6.686, 1.531, 5.662], [2.79, 0.793, 3.019], [4.233, 2.397, 5.463], [0.206, 6.55, 2.598], [9.05, 1.423, 7.095], [7.184, 6.633, 7.094], [8.741, 6.617, 9.02], [8.608, 4.228, 7.706], [7.36, 5.669, 3.451], [8.075, 6.464, 0.737], [6.567, 9.93, 6.52]], "Si": [[7.813, 8.75, 3.662], [1.675, 10.408, 8.045], [4.423, 0.466, 2.858], [1.998, 2.46, 9.194], [3.578, 3.858, 0.068], [5.643, 9.272, 9.489], [0.491, 5.013, 2.195], [1.733, 10.412, 3.055], [8.992, 7.085, 10.576], [5.626, 2.691, 6.183], [1.327, 6.672, 5.711], [7.811, 5.55, 8.145], [8.855, 10.36, 0.126], [9.094, 3.601, 1.145]], "Y": [[10.847, 8.395, 1.471], [8.517, 3.003, 5.595], [9.422, 6.258, 4.075], [7.316, 0.304, 8.198], [9.906, 10.835, 5.657], [2.795, 0.63, 5.682], [10.802, 7.733, 8.047], [6.026, 1.299, 0.479], [5.943, 6.156, 5.123], [9.48, 2.39, 9.117], [3.36, 3.269, 3.606], [4.898, 6.443, 9.708]]}}, "run_times": ["melt and quench on the learned potential PET-MAD-S 1.6 (with VASP's single points, to correct its pressure), 5 runs (97 to 102 atoms): 5,395 to 7,630 s each on 4 vCPUs (AMD EPYC).", "r²SCAN+rVV10 relaxation in VASP, 6 runs (97 to 102 atoms): 314 to 452 s each on 16 vCPUs (AMD EPYC, Intel Xeon).", "r²SCAN response to a field in VASP, 4 runs (97 to 102 atoms): 807 to 1,491 s each on 16 vCPUs (AMD EPYC, Intel Xeon).", "r²SCAN+rVV10 force constants in VASP, 4 runs (97 to 102 atoms): 415 to 678 s each on 16 vCPUs (AMD EPYC, Intel Xeon).", "r²SCAN+rVV10 elastic constants in VASP, 6 runs (97 to 102 atoms): 510 to 1,025 s each on 16 vCPUs (AMD EPYC, Intel Xeon).", "HSE06 levels in VASP, 4 runs (97 to 102 atoms): 199 to 233 s each on 16 vCPUs (AMD EPYC).", "r²SCAN optical spectrum in VASP, 4 runs (97 to 102 atoms): 461 to 1,022 s each on 16 vCPUs (AMD EPYC, Intel Xeon).", "melt and quench on the learned potential PET-MAD-S 1.6 (102 atoms): 6,738 s on 4 vCPUs (AMD EPYC)."]}